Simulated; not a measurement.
{"formula": "RbAuI3", "space_group": "C2/m", "property": "relaxed structure and ground state", "method": {"name": "HSEsol", "program": "dft", "in_general": "The crystal is relaxed with density functional theory in a plane-wave PAW code, using HSEsol, a hybrid of PBEsol with a quarter of exact exchange at short range, with spin. DFT starts from a learned potential's guess (PET-MAD or PET-OMat) where that lies near the starting structure, and from the starting structure too where the guess goes far. A few collinear magnetic orders are tried wherever a moment survives, and the relaxation keeps the starting symmetry unless such an order lowers it. All this is at 0 K, for perfectly ordered crystals, without zero-point energy, spin–orbit coupling, a Hubbard U or long-range dispersion forces. Here r²SCAN relaxes each crystal first and searches its magnetic orders. HSEsol then relaxes it again on a coarser k-mesh, and its energy is corrected to the usual mesh by the change that r²SCAN shows between the two. In HSE06, where we tested it, that leaves an error of about 2 meV per atom in an insulator, and up to 20 in a metal. Where both functionals give a crystal no moments and a gap of over 0.15 eV, and r²SCAN shows that the coarser mesh displaces its structure, that is corrected in the same way.", "caveats": ["Spin–orbit coupling, which is left out, may narrow this gap. In our tests on 207 iodides, pooled over methods from PBE and r²SCAN to hybrids and G₀W₀, it took 0.2 eV off the gap in the median, and up to 0.5.", "HSEsol keeps HSE06's screening length, which HSE06's authors chose partly by its agreement with 13 solids' measured band gaps, and this crystal may have been among them."]}, "values": {"volume_Å3_per_atom": 40.32, "density_g_per_cm3": 5.46, "formation_energy_eV_per_atom": -0.742, "band_gap_eV": 1.27, "least_direct_gap_eV": 1.39, "magnetic_order": "none"}, "structure": {"cell": {"a": 13.219, "b": 7.843, "c": 8.751, "beta": 117.26}, "sites": [["Rb", "4i", 0.2198, 0, 0.7229], ["Au", "2a", 0, 0, 0], ["Au", "2d", 0, 0.5, 0.5], ["I", "4i", 0.2188, 0, 0.1409], ["I", "8j", 0.0425, 0.2637, 0.3227]], "relaxed_in": "HSEsol", "starting_structure": "a measured one from the Crystallography Open Database", "before_relaxation": {"space_group": "C2/m", "cell": {"a": 13.594, "b": 7.932, "c": 8.725, "beta": 119.74}, "sites": [["Rb", "4i", 0.2328, 0, 0.7357], ["Au", "2a", 0, 0, 0], ["Au", "2d", 0, 0.5, 0.5], ["I", "4i", 0.2172, 0, 0.1493], ["I", "8j", 0.0357, 0.2656, 0.3177]]}}, "measured": ["Measured at 295 K: a = 13.594 Å, b = 7.932 Å, c = 8.725 Å and β = 119.74° (Matsushita et al., Acta Crystallographica E, 2005; COD 2206809). The relaxed volume is 1.3% smaller. In the measured cell, the relaxed fractional coordinates put every atom within 0.16 Å of its measured place."], "notes_on_the_results": {"notes": ["Relaxed RbAuI₃: space group C2/m, 10 atoms in the primitive cell, 40.32 Å³ per atom, 5.46 g/cm³", "Neighbours: Rb has 9 I at 3.66 to 4.07 Å. Au1 has 6 I (2 at 2.57 and 4 at 3.33 Å, the nearest two 180° apart). Au2 has 6 I (4 at 2.64 and 2 at 3.60 Å) [AuI₄ square]. I1 has 2 Au at 2.57 and 3.60 Å and 3 Rb (1 at 3.66 and 2 at 4.07 Å). I2 has 2 Au at 2.64 and 3.33 Å (159° apart) and 3 Rb (1 at 3.81, 1 at 3.82 and 1 at 3.90 Å).", "Formation energy: −0.742 eV per atom, from bcc Rb (space group Im-3m), fcc Au (space group Fm-3m) and solid I₂ (space group Cmce).", "Magnetism: no moments.", "r²SCAN had relaxed the crystal to 42.15 Å³ per atom.", "Band gap (HSEsol): 1.27 eV, indirect, from the zone-boundary point k = (1, 0, −0.5) to a point near k = (0, 0.52, 0). The least direct gap is 1.39 eV, at a point near k = (0, 0.52, 0). Spin–orbit coupling, which is left out, may narrow this gap. In our tests on 207 iodides, pooled over methods from PBE and r²SCAN to hybrids and G₀W₀, it took 0.2 eV off the gap in the median, and up to 0.5. On this structure r²SCAN's gap is 0.94 eV, and its least direct gap is 1.03 eV. Here k is in the reciprocal axes of the conventional cell."]}, "run_times": {"this_calculation": ["r²SCAN single point, 4 runs (10 atoms): from 10 s (3×3×3 k-mesh) to 28 s (128 k-points) on 4 vCPUs (Intel Xeon), summing to 76 s.", "r²SCAN relaxation, 3 runs (10 atoms): from 8 s (96 k-points, 2 steps) to 20 s (48 k-points, 8 steps) on 16 vCPUs, summing to 38 s.", "HSEsol relaxation (10 atoms, 3×3×3 k-mesh, 8 steps): 9.9 min on 16 vCPUs (Intel Xeon).", "r²SCAN single point with band energies, 2 runs (10 atoms, 60 k-points): 11 s (bands at 35 k-points) and 17 s (bands at 86 k-points) on 16 vCPUs (Intel Xeon).", "r²SCAN single point with band energies, 2 runs (10 atoms, 60 k-points, bands at 17 k-points): 16 to 22 s each on 4 vCPUs (Intel Xeon).", "HSEsol single point with band energies (10 atoms, 36 k-points, bands at 5 k-points): 3.2 min on 16 vCPUs (AMD EPYC).", "Together these used 3.9 vCPU-hours."]}}